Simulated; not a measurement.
{"formula": "Sc6Rh7Al16", "space_group": "Fm-3m", "property": "plasma frequency and Fermi velocity", "method": {"name": "r²SCAN", "program": "The DFT code and BoltzTraP2 26.3.1", "known_error": "In our tests on 28 metals, its plasma frequencies missed the measured ones by 13% in the median and were mostly too high, most of all in the magnets Fe and FeSn, at 1.7 and 2.6 times the measured."}, "notes": ["BoltzTraP2 interpolated the bands from 56 irreducible k-points. The sums over the Fermi surface are at 300 K, without spin–orbit coupling. The plasma frequency is Drude's, unscreened. All electrons are taken to have one mean free path λ, which isn't calculated. Correlations that make electrons heavier are left out."], "structure": {"cell": {"a": 12.3}, "sites": [["Sc", "24e", 0.2949, 0, 0], ["Rh", "4a", 0, 0, 0], ["Rh", "24d", 0, 0.25, 0.25], ["Al", "32f", 0.1197, 0.1197, 0.1197], ["Al", "32f", 0.3327, 0.3327, 0.3327]], "relaxed_in": "r²SCAN", "starting_structure": "a calculated one from the Materials Project"}, "values": {"plasma_frequency_eV": 2.12, "rms_fermi_velocity_1e5_m_per_s": 2.56, "resistivity_times_mean_free_path_1e-16_ohm_m2": 31.2}, "ground_state": {"method": "r²SCAN", "program": "dft", "energy_above_hull_meV_per_atom": 4, "magnetic_order": "none"}, "notes_on_the_results": {"notes": ["On their own k-mesh, these sums have 0.42 states per eV and atom at the Fermi level."]}, "run_times": {"this_property": ["r²SCAN single point with band energies, 5 runs (29 atoms, 5×5×5 k-mesh): from 9 s (bands at 16 k-points) to 46 s (bands at 320 k-points) on 16 vCPUs (AMD EPYC), summing to 2.1 min.", "BoltzTraP2, band interpolation and Boltzmann transport, 3 runs (29 atoms, 13 bands): from 3 s (16 irreducible k-points) to 4 s (29 irreducible k-points) on 4 vCPUs (AMD EPYC), summing to 10 s.", "Together these used 35 vCPU-minutes."]}}